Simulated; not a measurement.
{"material": "amorphous La₂O₃", "defect": "Mo in place of La", "method": "These results are calculated by density functional theory, in the hybrid HSE06 unless a key names another functional. The film is modelled by 6 periodic cells, with no surface, which were chosen from 9 for a low energy and a wide gap. First the learned potential PET-MAD-S 1.6 quenched them from the melt at about 400 K/ps, with springs to keep hot anions from pairing. r²SCAN then aged each by keeping whichever of over 100 local disturbances lowered it, and r²SCAN+rVV10 relaxed it to zero stress. Plain r²SCAN then relaxed its atoms once more. Each site is a random La atom of a cell. The film only relaxes about the defect, and isn't melted or annealed with it, so an impurity that was there during growth may be bonded otherwise. Our plane-wave PAW DFT code relaxed each charge at fixed volume and spin, first in r²SCAN (500 eV) from distorted starts and from the neighbouring charges' structures, and then in HSE06 (450 eV) from the best of those, at Γ. Spin–orbit coupling and zero-point motion are left out. Charged cells have Kumagai and Oba's correction, and vertical levels that of Gake et al., both in our own code, with the film's dielectric constants from perturbation theory in r²SCAN, at Γ in one to three of its cells.", "known_error": "In our tests, mostly on vacancies, H and main-group guests in oxides and nitrides, a site's thermodynamic level in HSE06 moved by 0.05 eV in VASP at the same structures (root mean square), by 0.2 in a cell four times as large, and by 0.2 with 60% more starts, which moved a mean of six sites by 0.1. Most hardly moved, and a few by 1 eV or more. Those starts moved HSE06's vertical levels by 0.4 eV, and formation energies in both HSE06 and r²SCAN by 0.2, apart from two sites in Si₃N₄. Where we compared them, HSE06's gaps of such cells lay from about 1.5 eV under measured ones (SiO₂ and AlN) to about 1 over (Nb₂O₅), so whether a level near an edge is in a real film's gap isn't settled.", "check_against_measurements": "In HSE06, eleven vertical levels in amorphous oxides were 0.9 eV from measured absorption, photoemission and detrapping energies (root mean square), which misses our bar of 0.6, though an absorption also has the attraction that these leave out. The error in a change was 1.2 eV, against 2.1 for predicting none. HSE06's thermodynamic levels in two silicate glasses failed against redox potentials in melts: under 80% of pairs were in order, and changes were worse than predicting none. A melt compensates each charge and these cells don't, and the errors follow the defect's charge, by about 1 eV for each unit.", "definitions": "A level is the Fermi level at which two relaxed charges are equal in energy, whatever barrier lies between them. A vertical level keeps the atoms of its first charge, and has no attraction between electron and hole. Each method's edges are its own highest filled and lowest empty levels of the same cell with nothing added. They can be tail states, and they and the film's own traps can lie on the miscoordinated atoms that a fast quench leaves. U is the level at which a charge gains an electron less that at which it loses one. It is given only at sites where every carrier is on or beside the defect, and the spin on the Mo changes in both steps with no bond between anions made or broken, so its mean needn't be the difference of the mean levels. A carrier counts as spread if under about half of it lies in a sphere of 15 atoms' volume. So small a cell can't hold a shallow, hydrogen-like state. A state with no unpaired electron is spin-restricted. Each method has its own state of each charge, which is the lowest that it found, except that one with a spread carrier has to be 0.7 eV lower to count, and one with a carrier trapped elsewhere 0.5 eV. Charges that weren't tried can be lower, as the film itself can trap further carriers. A bond is any contact within 0.45 Å of the covalent radii's sum that no third atom bridges at over 80°. Formation energies have the Fermi level at the method's own valence edge, and exchange atoms with bcc Mo and double hcp La. They leave out what the glass itself gained, where undoing the defect shows a gain. If the Mo held all the change, its formal valence would be the charge plus 3. An atom's spin or share is that in its Voronoi cell.", "charges_tried": ["+3", "+2", "+1", "0", "−1"], "site": "2 of 6", "place_angstrom": [8.39, 9.95, 6.96], "bonds_of_the_La_that_was_there_in_r2scan": "O at 2.32, O at 2.41, O at 2.45, O at 2.47, O at 2.51, O at 2.62 Å", "the_host_cells_atoms_by_number_of_bonds_in_r2scan": {"La": {"5": 3, "6": 22, "7": 17}, "O": {"3": 2, "4": 45, "5": 16}}, "structure_before_relaxing_made_from_the_r2scan_host": {"lattice_angstrom": [[12.335, 0.01, 0.877], [-0.002, 11.913, -0.196], [0.878, -0.191, 12.396]], "positions_angstrom": {"La1": [11.72, 5.11, 2.46], "La2": [-0.55, 11.29, 6.89], "La3": [0.9, 1.71, 1.1], "La4": [11.91, 8.24, 10.0], "La5": [2.47, 1.95, 6.88], "La6": [9.35, 4.81, 5.57], "La7": [5.28, 7.83, 4.28], "La8": [2.35, 6.82, 10.93], "La9": [1.89, 8.21, 2.51], "La10": [5.73, 7.85, 12.79], "La11": [8.53, 6.84, 8.87], "La12": [2.26, 8.27, 6.53], "La13": [7.99, 1.18, 5.45], "La14": [11.58, 1.24, 11.37], "La15": [6.01, 4.24, 5.28], "La16": [12.45, 4.73, 8.74], "La17": [10.78, 10.87, 4.15], "La18": [6.68, 4.96, 1.93], "La19": [8.9, 7.6, 3.57], "La20": [12.09, 2.6, 5.4], "La21": [7.6, 1.67, 12.26], "La22": [9.28, 2.29, 2.24], "La23": [8.81, 10.61, 10.52], "La24": [4.78, 1.64, 3.23], "La25": [5.71, 0.94, 9.25], "La26": [4.99, 11.0, 5.89], "La27": [4.18, 5.23, 8.03], "La28": [11.47, 10.15, 0.89], "La29": [1.86, 11.37, 3.78], "La30": [7.36, 10.86, 2.18], "La31": [6.46, 4.61, 10.71], "La32": [4.02, 11.33, 0.02], "La33": [5.31, 8.68, 8.92], "La34": [8.42, 8.11, 0.33], "La35": [2.36, 10.85, 9.66], "La36": [3.16, 4.82, 1.18], "La37": [2.68, 2.66, 10.33], "La38": [10.42, 4.86, 11.69], "La39": [9.26, 2.66, 8.71], "La40": [11.43, 7.8, 6.16], "La41": [2.6, 4.99, 4.57], "O42": [13.7, 0.99, 9.83], "O43": [10.68, 9.62, 11.58], "O44": [9.04, 0.3, 3.48], "O45": [5.75, 0.48, 1.49], "O46": [4.12, 3.51, 6.28], "O47": [9.9, 0.02, 6.37], "O48": [3.83, 12.54, 10.68], "O49": [4.22, 10.81, 8.15], "O50": [10.41, 9.34, 8.23], "O51": [6.82, 8.51, 2.63], "O52": [7.16, 2.91, 3.63], "O53": [9.44, 6.22, 1.58], "O54": [1.07, 9.84, 7.94], "O55": [4.53, 5.93, 11.65], "O56": [6.68, -0.18, 10.95], "O57": [13.6, 3.72, 6.82], "O58": [6.92, 11.98, 7.09], "O59": [12.28, 0.83, 3.84], "O60": [8.77, 4.7, 9.81], "O61": [4.46, 9.42, 14.0], "O62": [2.85, 0.79, 2.04], "O63": [1.49, 7.08, 4.57], "O64": [8.97, 3.46, 13.06], "O65": [13.6, 8.9, 11.7], "O66": [9.36, 6.72, 6.78], "O67": [0.82, 0.82, 5.74], "O68": [2.44, 3.52, 12.39], "O69": [7.61, 9.08, 9.07], "O70": [3.99, 6.8, 2.36], "O71": [4.2, 6.32, 5.82], "O72": [7.81, 3.28, 6.62], "O73": [9.55, 9.46, 2.18], "O74": [2.21, 4.11, 8.59], "O75": [9.97, 7.04, 10.69], "O76": [10.15, 0.45, 9.63], "O77": [0.04, 12.14, -0.8], "O78": [4.74, 3.26, 9.47], "O79": [6.17, 6.3, 8.95], "O80": [8.75, 0.69, 0.34], "O81": [6.63, 6.41, 0.06], "O82": [4.5, 4.07, 3.35], "O83": [7.11, 6.02, 4.21], "O84": [11.06, 3.02, 0.91], "O85": [7.36, 2.37, 10.06], "O86": [0.24, 6.95, 7.19], "O87": [5.2, 3.7, 0.49], "O88": [6.73, 9.67, 0.01], "O89": [1.15, 6.62, 0.94], "O90": [3.41, 9.48, 4.81], "O91": [10.41, 3.51, 3.92], "O92": [3.61, 9.33, -1.38], "O93": [6.29, -0.03, 4.3], "O94": [11.18, 3.22, 10.17], "O95": [3.25, 7.37, 8.6], "O96": [12.62, 5.98, 11.01], "O97": [12.51, -1.95, 6.03], "O98": [9.59, 9.13, 5.15], "O99": [1.11, 3.88, 2.87], "O100": [6.24, 9.04, 6.2], "O101": [10.73, 3.74, 7.1], "O102": [12.7, 9.93, 2.89], "O103": [10.87, 6.38, 4.28], "O104": [3.54, 0.73, 5.07], "Mo105": [8.39, 9.95, 6.96]}}, "gap_in_hse06_ev": 4.82, "gap_in_r2scan_ev": 3.8, "levels": [{"charges": "+3/+2", "above_valence_edge_in_hse06_ev": 2.29, "below_conduction_edge_in_hse06_ev": 2.54, "above_valence_edge_in_r2scan_ev": 1.68}, {"charges": "+2/+1", "above_valence_edge_in_hse06_ev": 2.85, "below_conduction_edge_in_hse06_ev": 1.97, "above_valence_edge_in_r2scan_ev": 2.12}, {"charges": "+1/0", "above_valence_edge_in_hse06_ev": 3.14, "below_conduction_edge_in_hse06_ev": 1.68, "above_valence_edge_in_r2scan_ev": 2.47}, {"charges": "0/−1", "above_valence_edge_in_hse06_ev": 3.6, "below_conduction_edge_in_hse06_ev": 1.23, "above_valence_edge_in_r2scan_ev": 2.88}], "vertical_levels": [{"from_charge": "+3", "to_charge": "+2", "above_valence_edge_in_hse06_ev": 3.4, "below_conduction_edge_in_hse06_ev": 1.42}, {"from_charge": "+2", "to_charge": "+3", "above_valence_edge_in_hse06_ev": 1.18, "below_conduction_edge_in_hse06_ev": 3.64}, {"from_charge": "+2", "to_charge": "+1", "above_valence_edge_in_hse06_ev": 3.94, "below_conduction_edge_in_hse06_ev": 0.88}, {"from_charge": "+1", "to_charge": "+2", "above_valence_edge_in_hse06_ev": 1.58, "below_conduction_edge_in_hse06_ev": 3.24}, {"from_charge": "+1", "to_charge": "0", "above_valence_edge_in_hse06_ev": 4.67, "below_conduction_edge_in_hse06_ev": 0.15}, {"from_charge": "0", "to_charge": "+1", "above_valence_edge_in_hse06_ev": 1.87, "below_conduction_edge_in_hse06_ev": 2.95}, {"from_charge": "−1", "to_charge": "0", "above_valence_edge_in_hse06_ev": 2.11, "below_conduction_edge_in_hse06_ev": 2.72}], "u_by_charge_in_hse06_ev": {"+2": 0.56, "+1": 0.29, "0": 0.46}, "gained_by_the_glass_itself_in_hse06_ev": 0.82, "gained_by_the_glass_itself_in_r2scan_ev": 0.65, "states_in_hse06": [{"charge": "+3", "unpaired_electrons": 0, "lowest_of_the_charges_tried_at_fermi_levels": "below 2.29 eV", "formation_energy_in_r2scan_ev": -0.97, "correction_included_in_hse06_ev": 0.52, "bonds_of_the_added_Mo": "O at 1.78, O at 1.81, O at 1.81, O at 1.82, O at 2.06 Å", "other_minima": [{"uncorrected_energy_over_this_in_hse06_ev": 0.2, "unpaired_electrons": 0}], "unpaired_electrons_tried_in_either_method": [0], "starts": {"HSE06": 2, "r²SCAN": 9}, "largest_force_ev_per_angstrom": 0.011, "relaxed_positions_of_atoms_that_moved_over_0.15_angstrom": {"La1": [12.09, 4.78, 2.3], "La2": [-0.52, 11.22, 6.73], "La3": [1.26, 0.74, 0.93], "La4": [11.45, 8.18, 9.86], "La5": [2.6, 2.05, 6.98], "La6": [9.53, 4.59, 5.36], "La7": [4.89, 7.91, 3.69], "La8": [1.96, 6.91, 10.62], "La9": [1.33, 8.25, 2.24], "La10": [4.84, 7.11, 12.57], "La11": [8.4, 6.29, 8.45], "La12": [2.42, 8.36, 6.61], "La13": [8.2, 1.26, 5.61], "La14": [11.75, 1.5, 11.22], "La15": [6.06, 4.51, 5.34], "La16": [12.45, 4.88, 8.75], "La17": [11.04, 10.88, 3.96], "La19": [8.78, 7.49, 3.29], "La20": [12.31, 2.52, 5.3], "La21": [7.78, 1.37, 12.36], "La22": [9.44, 2.34, 2.2], "La23": [8.82, 10.76, 9.86], "La24": [4.9, 1.46, 3.32], "La25": [5.59, 0.79, 9.48], "La26": [5.31, 11.05, 6.12], "La27": [4.23, 5.42, 8.07], "La28": [10.77, 10.34, 0.53], "La29": [2.15, 11.28, 4.08], "La30": [7.52, 10.84, 2.68], "La31": [6.34, 4.27, 10.75], "La32": [4.29, 10.8, 0.22], "La33": [5.32, 8.68, 9.42], "La34": [7.49, 8.04, -0.08], "La35": [2.29, 10.64, 9.84], "La36": [3.23, 4.13, 1.36], "La37": [2.71, 3.1, 10.52], "La38": [10.24, 4.89, 11.69], "La40": [11.65, 7.43, 6.09], "La41": [2.69, 5.09, 4.65], "O42": [13.95, 1.54, 9.99], "O43": [9.95, 9.56, 11.38], "O44": [9.25, 0.43, 3.67], "O45": [6.0, 0.16, 1.61], "O46": [4.07, 3.79, 6.35], "O47": [9.54, -0.93, 6.32], "O48": [3.76, 11.96, 11.31], "O49": [4.4, 10.71, 8.35], "O50": [10.09, 9.37, 8.06], "O51": [6.73, 8.69, 2.32], "O52": [7.75, 3.16, 4.14], "O53": [8.64, 6.39, 1.3], "O54": [1.01, 10.03, 7.84], "O55": [4.1, 5.06, 11.55], "O56": [6.79, -0.52, 11.01], "O58": [6.83, 12.51, 7.27], "O59": [12.58, 0.69, 3.94], "O60": [8.53, 4.56, 9.9], "O61": [4.32, 8.85, 14.24], "O62": [3.13, 0.32, 2.32], "O63": [1.54, 7.21, 4.44], "O64": [8.89, 3.31, 13.16], "O65": [12.98, 8.92, 11.46], "O66": [10.54, 5.6, 7.27], "O67": [0.95, 0.76, 5.84], "O68": [2.3, 2.83, 12.8], "O69": [7.48, 9.4, 8.04], "O70": [3.89, 6.26, 2.35], "O71": [4.25, 6.57, 5.77], "O72": [7.77, 4.45, 6.96], "O73": [9.59, 9.57, 2.52], "O74": [2.22, 4.85, 9.07], "O75": [9.46, 7.02, 10.4], "O76": [10.35, 0.45, 9.46], "O77": [-0.13, 11.99, -1.08], "O78": [4.67, 3.02, 9.39], "O79": [6.11, 6.36, 9.14], "O80": [9.21, 0.71, 0.4], "O81": [6.0, 6.12, 0.04], "O82": [4.67, 3.79, 3.43], "O83": [6.9, 6.2, 3.95], "O84": [10.88, 3.51, 0.59], "O85": [7.44, 2.07, 10.18], "O86": [0.49, 7.12, 7.22], "O87": [5.2, 3.19, 0.51], "O88": [5.48, 8.87, -0.8], "O89": [1.07, 6.7, 0.61], "O90": [3.72, 9.63, 5.02], "O91": [10.81, 3.47, 3.69], "O92": [2.77, 9.02, -1.33], "O93": [6.42, 0.19, 4.49], "O94": [11.04, 3.36, 9.95], "O95": [3.39, 7.57, 8.58], "O96": [12.15, 6.14, 10.86], "O97": [12.43, -2.08, 5.78], "O98": [9.15, 7.93, 5.99], "O99": [1.36, 4.06, 3.03], "O100": [7.34, 9.68, 5.36], "O101": [10.13, 2.51, 6.42], "O102": [12.54, 10.17, 2.32], "O103": [10.81, 6.4, 4.08], "O104": [3.76, 0.68, 5.36], "Mo105": [8.61, 9.5, 6.63]}}, {"charge": "+2", "unpaired_electrons": 1, "carriers": "on or beside the defect", "lowest_of_the_charges_tried_at_fermi_levels": "above 2.29 eV and below 2.85 eV", "formation_energy_in_r2scan_ev": 0.71, "correction_included_in_hse06_ev": 0.22, "bonds_of_the_added_Mo": "O at 1.83, O at 1.84, O at 1.87, O at 1.93, O at 2.16 Å", "atoms_with_most_spin": [{"atom": "Mo105", "spin": 0.73}], "unpaired_electrons_tried_in_either_method": [1], "starts": {"HSE06": 1, "r²SCAN": 16}, "largest_force_ev_per_angstrom": 0.025, "relaxed_positions_of_atoms_that_moved_over_0.15_angstrom": {"La1": [12.1, 4.81, 2.3], "La2": [-0.52, 11.21, 6.71], "La3": [1.28, 0.72, 0.91], "La4": [11.43, 8.2, 9.85], "La5": [2.62, 2.05, 6.98], "La6": [9.55, 4.63, 5.36], "La7": [4.92, 7.93, 3.69], "La8": [1.95, 6.94, 10.62], "La9": [1.31, 8.28, 2.25], "La10": [4.83, 7.12, 12.58], "La11": [8.4, 6.35, 8.42], "La12": [2.41, 8.38, 6.59], "La13": [8.24, 1.29, 5.62], "La14": [11.76, 1.52, 11.2], "La15": [6.07, 4.53, 5.32], "La16": [12.45, 4.9, 8.75], "La17": [11.05, 10.9, 3.93], "La19": [8.77, 7.52, 3.33], "La20": [12.33, 2.54, 5.3], "La21": [7.82, 1.34, 12.36], "La22": [9.46, 2.37, 2.21], "La23": [8.79, 10.72, 9.71], "La24": [4.91, 1.48, 3.32], "La25": [5.61, 0.79, 9.5], "La26": [5.39, 11.02, 6.13], "La27": [4.23, 5.44, 8.06], "La28": [10.72, 10.41, 0.49], "La29": [2.18, 11.3, 4.09], "La30": [7.5, 10.81, 2.81], "La31": [6.36, 4.27, 10.75], "La32": [4.33, 10.8, 0.23], "La33": [5.34, 8.68, 9.4], "La34": [7.49, 8.07, -0.07], "La35": [2.31, 10.62, 9.85], "La36": [3.26, 4.12, 1.37], "La37": [2.72, 3.14, 10.52], "La38": [10.24, 4.92, 11.68], "La40": [11.59, 7.49, 6.12], "La41": [2.69, 5.13, 4.65], "O42": [13.95, 1.61, 9.98], "O43": [9.93, 9.61, 11.33], "O44": [9.25, 0.47, 3.67], "O45": [6.04, 0.14, 1.65], "O46": [4.08, 3.8, 6.35], "O47": [9.53, -0.91, 6.25], "O48": [3.79, 11.94, 11.31], "O49": [4.42, 10.73, 8.35], "O50": [10.16, 9.33, 8.04], "O51": [6.69, 8.69, 2.24], "O52": [7.79, 3.22, 4.13], "O53": [8.63, 6.4, 1.31], "O54": [1.04, 10.06, 7.82], "O55": [4.11, 5.05, 11.57], "O56": [6.82, -0.52, 11.01], "O58": [6.92, 12.48, 7.32], "O59": [12.59, 0.72, 3.93], "O60": [8.53, 4.59, 9.88], "O61": [4.3, 8.86, 14.24], "O62": [3.15, 0.32, 2.32], "O63": [1.53, 7.23, 4.44], "O64": [8.9, 3.31, 13.14], "O65": [12.97, 8.95, 11.45], "O66": [10.56, 5.61, 7.29], "O67": [0.96, 0.77, 5.83], "O68": [2.33, 2.82, 12.8], "O69": [7.44, 9.29, 8.01], "O70": [3.88, 6.27, 2.36], "O71": [4.26, 6.58, 5.76], "O72": [7.78, 4.47, 6.95], "O73": [9.57, 9.6, 2.5], "O74": [2.23, 4.89, 9.08], "O75": [9.45, 7.04, 10.4], "O76": [10.35, 0.46, 9.44], "O77": [-0.11, 12.01, -1.12], "O78": [4.67, 3.02, 9.39], "O79": [6.1, 6.35, 9.14], "O80": [9.3, 0.74, 0.41], "O81": [6.0, 6.13, 0.04], "O82": [4.69, 3.8, 3.43], "O83": [6.87, 6.22, 3.93], "O84": [10.91, 3.56, 0.59], "O85": [7.45, 2.1, 10.21], "O86": [0.49, 7.14, 7.22], "O87": [5.22, 3.16, 0.53], "O88": [5.46, 8.87, -0.81], "O89": [1.07, 6.73, 0.61], "O90": [3.74, 9.64, 5.02], "O91": [10.83, 3.51, 3.69], "O92": [2.76, 9.0, -1.34], "O93": [6.43, 0.3, 4.54], "O94": [11.04, 3.38, 9.94], "O95": [3.39, 7.6, 8.56], "O96": [12.14, 6.15, 10.86], "O97": [12.45, -2.06, 5.75], "O98": [9.11, 7.85, 5.95], "O99": [1.38, 4.08, 3.03], "O100": [7.27, 9.65, 5.17], "O101": [10.15, 2.55, 6.42], "O102": [12.53, 10.21, 2.29], "O103": [10.83, 6.44, 4.07], "O104": [3.78, 0.68, 5.37], "Mo105": [8.6, 9.51, 6.56]}}, {"charge": "+1", "unpaired_electrons": 2, "carriers": "on or beside the defect", "lowest_of_the_charges_tried_at_fermi_levels": "above 2.85 eV and below 3.14 eV", "formation_energy_in_r2scan_ev": 2.84, "correction_included_in_hse06_ev": -0.01, "bonds_of_the_added_Mo": "O at 1.89, O at 1.90, O at 1.90, O at 2.13, O at 2.19 Å", "atoms_with_most_spin": [{"atom": "Mo105", "spin": 1.51}], "other_minima": [{"uncorrected_energy_over_this_in_hse06_ev": 0.46, "unpaired_electrons": 0}], "unpaired_electrons_tried_in_either_method": [0, 2], "starts": {"HSE06": 2, "r²SCAN": 20}, "largest_force_ev_per_angstrom": 0.039, "relaxed_positions_of_atoms_that_moved_over_0.15_angstrom": {"La1": [12.01, 4.71, 2.39], "La2": [-0.36, 11.51, 6.83], "La3": [1.28, 1.07, 0.99], "La4": [11.66, 8.2, 9.96], "La5": [2.85, 1.99, 6.95], "La6": [9.57, 4.76, 5.43], "La7": [4.92, 7.94, 3.92], "La8": [2.08, 6.73, 10.76], "La9": [1.22, 8.14, 2.32], "La10": [5.09, 7.41, 12.72], "La11": [8.34, 6.73, 8.88], "La12": [2.24, 8.41, 6.61], "La13": [8.21, 1.35, 5.63], "La15": [6.15, 4.6, 5.24], "La17": [10.98, 11.08, 4.24], "La18": [6.68, 4.88, 1.78], "La19": [8.9, 7.52, 3.26], "La20": [12.29, 2.49, 5.52], "La21": [7.82, 1.32, 12.26], "La23": [8.67, 10.46, 9.48], "La24": [5.02, 1.7, 3.4], "La25": [5.7, 0.8, 9.43], "La26": [5.48, 10.92, 6.12], "La28": [10.76, 10.29, 0.61], "La29": [2.3, 11.28, 3.96], "La30": [7.33, 10.76, 2.71], "La31": [6.35, 4.35, 10.72], "La32": [4.22, 11.02, 0.43], "La33": [5.31, 8.7, 9.23], "La34": [7.69, 8.22, -0.1], "La35": [2.3, 10.79, 9.88], "La36": [3.2, 4.44, 1.26], "La37": [2.71, 2.81, 10.44], "O42": [13.96, 1.19, 9.97], "O43": [10.13, 9.66, 11.12], "O45": [6.01, 0.36, 1.7], "O46": [4.3, 3.74, 6.25], "O47": [10.51, 0.81, 6.26], "O48": [3.69, 12.24, 11.31], "O49": [4.35, 10.81, 8.35], "O50": [9.75, 8.82, 7.88], "O51": [6.9, 9.19, 4.7], "O52": [7.4, 3.14, 3.73], "O53": [8.71, 6.31, 1.32], "O54": [0.94, 9.92, 7.97], "O55": [4.19, 5.4, 11.52], "O56": [6.81, -0.52, 10.99], "O57": [13.8, 3.71, 7.0], "O58": [7.04, 12.4, 7.32], "O59": [12.73, 0.67, 3.96], "O60": [8.59, 4.63, 9.79], "O61": [3.79, 9.44, 14.44], "O62": [3.22, 0.63, 2.28], "O63": [1.43, 7.26, 4.57], "O64": [8.92, 3.29, 12.98], "O65": [13.19, 8.91, 11.64], "O66": [8.55, 6.87, 6.3], "O67": [1.16, 0.82, 5.91], "O68": [2.33, 3.06, 12.72], "O69": [7.44, 8.49, 10.22], "O70": [3.58, 6.63, 2.34], "O71": [4.29, 6.54, 5.71], "O72": [7.96, 3.53, 6.59], "O73": [8.88, 9.28, 1.75], "O74": [2.25, 4.58, 9.06], "O75": [9.8, 6.9, 10.65], "O76": [10.3, 0.45, 9.48], "O77": [-0.11, 12.03, -0.88], "O78": [4.66, 2.99, 9.34], "O79": [6.05, 6.21, 8.96], "O80": [9.18, 0.73, 0.44], "O81": [6.08, 6.29, -0.03], "O83": [6.83, 6.32, 3.72], "O84": [10.89, 3.36, 0.78], "O85": [7.43, 2.19, 10.16], "O87": [5.15, 3.38, 0.44], "O88": [5.81, 9.14, 1.32], "O89": [0.96, 6.51, 0.69], "O90": [3.7, 9.59, 5.17], "O91": [10.64, 3.38, 3.92], "O92": [3.32, 9.22, -1.17], "O93": [6.47, 0.24, 4.59], "O94": [11.13, 3.3, 10.04], "O95": [3.26, 7.52, 8.58], "O96": [12.39, 6.06, 10.9], "O98": [9.61, 9.29, 5.06], "O99": [1.31, 4.01, 3.05], "O100": [6.98, 9.42, 7.51], "O101": [10.86, 4.03, 7.05], "O102": [11.87, 9.67, 2.61], "O103": [10.82, 6.48, 4.16], "O104": [3.87, 0.7, 5.29], "Mo105": [8.26, 8.74, 6.27]}}, {"charge": "0", "unpaired_electrons": 3, "carriers": "on or beside the defect", "lowest_of_the_charges_tried_at_fermi_levels": "above 3.14 eV and below 3.60 eV", "formation_energy_in_r2scan_ev": 5.31, "bonds_of_the_added_Mo": "O at 1.96, O at 2.05, O at 2.05, O at 2.17, O at 2.21 Å", "atoms_with_most_spin": [{"atom": "Mo105", "spin": 2.3}, {"atom": "O66", "spin": 0.12, "from_the_added_atom_angstrom": 2.1, "bonds": "Mo at 2.05, La at 2.40, La at 2.59, La at 2.60, La at 3.03 Å"}, {"atom": "O98", "spin": 0.12, "from_the_added_atom_angstrom": 2.1, "bonds": "Mo at 2.05, La at 2.34, La at 2.42, La at 2.42 Å"}, {"atom": "O100", "spin": 0.11, "from_the_added_atom_angstrom": 2.0, "bonds": "Mo at 1.96, La at 2.46, La at 2.50, La at 2.71 Å"}], "unpaired_electrons_tried_in_either_method": [1, 3], "starts": {"HSE06": 1, "r²SCAN": 21}, "largest_force_ev_per_angstrom": 0.041, "relaxed_positions_of_atoms_that_moved_over_0.15_angstrom": {"La1": [11.99, 4.75, 2.43], "La2": [-0.49, 11.44, 6.79], "La3": [1.24, 1.09, 1.0], "La4": [11.64, 8.24, 9.96], "La5": [2.78, 1.98, 6.96], "La6": [9.55, 4.8, 5.44], "La7": [4.92, 7.94, 3.99], "La8": [2.07, 6.78, 10.77], "La9": [1.2, 8.16, 2.35], "La10": [5.05, 7.47, 12.77], "La11": [8.35, 6.77, 8.82], "La12": [2.19, 8.43, 6.62], "La13": [8.18, 1.38, 5.6], "La14": [11.6, 1.4, 11.29], "La15": [6.1, 4.57, 5.25], "La17": [10.93, 11.05, 4.21], "La19": [8.91, 7.54, 3.33], "La20": [12.24, 2.48, 5.53], "La21": [7.78, 1.37, 12.28], "La23": [8.63, 10.51, 9.51], "La24": [4.97, 1.7, 3.4], "La25": [5.67, 0.85, 9.44], "La26": [5.46, 10.96, 6.14], "La28": [10.74, 10.32, 0.61], "La29": [2.25, 11.29, 3.97], "La30": [7.29, 10.76, 2.72], "La31": [6.35, 4.41, 10.73], "La32": [4.2, 11.06, 0.4], "La33": [5.31, 8.74, 9.22], "La34": [7.68, 8.24, -0.09], "La35": [2.28, 10.84, 9.88], "La36": [3.19, 4.48, 1.27], "La37": [2.71, 2.88, 10.47], "O42": [13.97, 1.26, 10.02], "O43": [10.11, 9.68, 11.15], "O45": [5.99, 0.38, 1.7], "O46": [4.24, 3.74, 6.28], "O47": [10.46, 0.81, 6.24], "O48": [3.65, 12.27, 11.32], "O49": [4.3, 10.88, 8.37], "O50": [9.82, 9.06, 7.93], "O51": [6.86, 9.25, 4.74], "O52": [7.38, 3.13, 3.72], "O53": [8.67, 6.34, 1.31], "O54": [0.91, 9.95, 7.97], "O55": [4.17, 5.43, 11.51], "O56": [6.75, -0.46, 11.03], "O57": [13.75, 3.7, 7.01], "O58": [6.95, 12.54, 7.3], "O59": [12.71, 0.68, 3.98], "O60": [8.55, 4.68, 9.76], "O61": [3.79, 9.41, 14.44], "O62": [3.18, 0.63, 2.28], "O63": [1.43, 7.23, 4.59], "O64": [8.9, 3.34, 12.99], "O65": [13.18, 8.95, 11.63], "O66": [8.95, 6.96, 6.3], "O67": [1.08, 0.8, 5.94], "O68": [2.33, 3.08, 12.74], "O69": [7.44, 8.52, 10.22], "O70": [3.61, 6.63, 2.39], "O71": [4.3, 6.53, 5.73], "O72": [7.93, 3.57, 6.59], "O73": [8.87, 9.3, 1.78], "O74": [2.22, 4.62, 9.05], "O75": [9.78, 6.93, 10.61], "O76": [10.28, 0.49, 9.47], "O77": [-0.15, 12.07, -0.88], "O78": [4.66, 3.06, 9.37], "O80": [9.15, 0.79, 0.41], "O81": [6.04, 6.33, 0.0], "O83": [6.84, 6.31, 3.8], "O84": [10.87, 3.41, 0.78], "O85": [7.41, 2.23, 10.18], "O86": [0.08, 7.03, 7.16], "O87": [5.14, 3.42, 0.46], "O88": [5.81, 9.18, 1.29], "O89": [1.0, 6.54, 0.71], "O90": [3.67, 9.6, 5.21], "O91": [10.63, 3.38, 3.92], "O92": [3.31, 9.24, -1.16], "O93": [6.43, 0.27, 4.59], "O94": [11.09, 3.34, 10.05], "O95": [3.24, 7.55, 8.58], "O96": [12.37, 6.09, 10.93], "O98": [9.73, 9.16, 4.92], "O99": [1.3, 4.02, 3.06], "O100": [6.95, 9.59, 7.6], "O101": [10.83, 4.02, 7.06], "O102": [11.92, 9.74, 2.56], "O103": [10.9, 6.43, 4.04], "O104": [3.81, 0.71, 5.29], "Mo105": [8.28, 8.9, 6.35]}}, {"charge": "−1", "unpaired_electrons": 4, "carriers": "on or beside the defect", "lowest_of_the_charges_tried_at_fermi_levels": "above 3.60 eV", "formation_energy_in_r2scan_ev": 8.19, "correction_included_in_hse06_ev": 0.11, "bonds_of_the_added_Mo": "O at 2.07, O at 2.08, O at 2.20, O at 2.24, O at 2.50, La at 4.03 Å", "atoms_with_most_spin": [{"atom": "Mo105", "spin": 3.06}, {"atom": "O100", "spin": 0.15, "from_the_added_atom_angstrom": 2.1, "bonds": "Mo at 2.07, La at 2.37, La at 2.50, La at 2.71, La at 3.09 Å"}, {"atom": "O98", "spin": 0.14, "from_the_added_atom_angstrom": 2.1, "bonds": "Mo at 2.08, La at 2.32, La at 2.37, La at 2.38 Å"}, {"atom": "O51", "spin": 0.11, "from_the_added_atom_angstrom": 2.2, "bonds": "Mo at 2.20, La at 2.44, La at 2.47, La at 2.67, La at 2.91 Å"}], "other_minima": [{"uncorrected_energy_over_this_in_hse06_ev": 0.28, "unpaired_electrons": 2}], "unpaired_electrons_tried_in_either_method": [0, 2, 4], "starts": {"HSE06": 2, "r²SCAN": 22}, "largest_force_ev_per_angstrom": 0.019, "relaxed_positions_of_atoms_that_moved_over_0.15_angstrom": {"La1": [12.02, 4.75, 2.44], "La2": [-0.55, 11.39, 6.77], "La3": [1.28, 0.99, 1.0], "La4": [11.65, 8.27, 9.93], "La5": [2.8, 1.95, 6.98], "La6": [9.56, 4.78, 5.45], "La7": [4.96, 7.93, 3.98], "La8": [2.07, 6.81, 10.77], "La9": [1.2, 8.21, 2.35], "La10": [5.05, 7.41, 12.79], "La11": [8.3, 6.82, 8.74], "La12": [2.19, 8.43, 6.59], "La13": [8.23, 1.28, 5.63], "La14": [11.63, 1.44, 11.27], "La15": [6.13, 4.5, 5.23], "La17": [11.0, 11.06, 4.18], "La18": [6.69, 4.91, 1.79], "La19": [8.9, 7.51, 3.3], "La20": [12.28, 2.48, 5.55], "La21": [7.82, 1.37, 12.28], "La23": [8.6, 10.52, 9.43], "La24": [5.02, 1.64, 3.4], "La25": [5.65, 0.85, 9.48], "La26": [5.57, 10.87, 6.19], "La28": [10.72, 10.38, 0.56], "La29": [2.29, 11.29, 4.03], "La30": [7.35, 10.74, 2.72], "La31": [6.36, 4.41, 10.71], "La32": [4.27, 11.01, 0.4], "La33": [5.31, 8.72, 9.23], "La34": [7.69, 8.24, -0.14], "La35": [2.29, 10.85, 9.85], "La36": [3.23, 4.39, 1.3], "La37": [2.71, 2.93, 10.49], "O42": [14.02, 1.3, 10.03], "O43": [10.11, 9.7, 11.09], "O45": [6.04, 0.35, 1.69], "O46": [4.28, 3.72, 6.3], "O47": [10.52, 0.83, 6.21], "O48": [3.7, 12.2, 11.33], "O49": [4.33, 10.88, 8.37], "O50": [10.02, 9.38, 7.8], "O51": [6.94, 9.21, 4.61], "O52": [7.41, 3.1, 3.68], "O53": [8.67, 6.34, 1.28], "O54": [0.94, 9.97, 7.94], "O55": [4.16, 5.37, 11.55], "O56": [6.76, -0.45, 11.04], "O57": [13.79, 3.71, 7.04], "O58": [7.0, 12.46, 7.39], "O59": [12.78, 0.7, 4.01], "O60": [8.53, 4.7, 9.7], "O61": [3.89, 9.3, 14.46], "O62": [3.24, 0.55, 2.28], "O64": [8.93, 3.34, 12.96], "O65": [13.17, 8.98, 11.6], "O66": [9.1, 6.85, 6.45], "O67": [1.11, 0.78, 5.96], "O68": [2.35, 3.0, 12.78], "O69": [7.44, 8.55, 10.24], "O70": [3.69, 6.54, 2.4], "O71": [4.33, 6.5, 5.72], "O72": [7.95, 3.49, 6.57], "O73": [8.92, 9.29, 1.73], "O74": [2.21, 4.67, 9.09], "O75": [9.79, 6.95, 10.52], "O76": [10.28, 0.53, 9.47], "O77": [-0.13, 12.1, -0.94], "O78": [4.66, 3.07, 9.38], "O79": [6.03, 6.24, 8.95], "O80": [9.22, 0.78, 0.41], "O81": [6.06, 6.31, -0.02], "O83": [6.87, 6.25, 3.8], "O84": [10.9, 3.46, 0.74], "O85": [7.42, 2.23, 10.19], "O86": [0.11, 7.04, 7.15], "O87": [5.18, 3.38, 0.46], "O88": [5.85, 9.15, 1.27], "O89": [0.99, 6.6, 0.71], "O90": [3.74, 9.58, 5.22], "O91": [10.68, 3.37, 3.9], "O92": [3.3, 9.18, -1.13], "O93": [6.48, 0.23, 4.61], "O94": [11.1, 3.38, 10.04], "O95": [3.23, 7.55, 8.56], "O96": [12.37, 6.13, 10.94], "O97": [12.63, -1.99, 5.93], "O98": [9.9, 9.1, 4.75], "O99": [1.33, 4.04, 3.07], "O100": [6.94, 9.36, 7.64], "O101": [10.87, 3.97, 7.05], "O102": [12.08, 9.94, 2.46], "O103": [10.89, 6.38, 4.01], "O104": [3.86, 0.7, 5.32], "Mo105": [8.44, 9.25, 6.22]}}]}